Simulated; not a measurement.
{"formula": "SrLa2S2F4", "space_group": "I4/mmm", "property": "large polarons", "method": {"name": "r²SCAN, by Fröhlich's model and Feynman's solution of it, from the band masses, the Born charges and the vibrations at Γ", "program": "dft", "known_error": "In our tests on six simple semiconductors and halides, the electrons' coupling lay within 20% of the value that follows from measurements in five (listed by Devreese, arXiv:cond-mat/0004497) and was half of it in CuCl (whose measured phonon we took from memory), and holes, edges of d or f bands and compounds of Pb, Bi or Po weren't tested."}, "notes": ["Masses are in electron masses, at the polar phonons' energy from each band edge, and α is the Fröhlich coupling. The model leaves out short-range forces, which can trap a carrier whatever its α.", "Here k is in the reciprocal vectors of the cell that is given.", "The remaining notes are on the crystal's structure and ground state.", "The gap in r²SCAN is typically 20 to 30% too narrow, by our tests."], "structure": {"cell": {"a": 4.062, "c": 19.747}, "sites": [["Sr", "2a", 0, 0, 0], ["La", "4e", 0, 0, 0.345], ["S", "4e", 0, 0, 0.1966], ["F", "8g", 0, 0.5, 0.0726]], "relaxed_in": "r²SCAN", "starting_structure": "a calculated one, made by putting other elements into a structure from the Materials Project or the Crystallography Open Database and relaxing it with the learned potential PET-OMat"}, "values": {"electron_frohlich_coupling": 2.51, "electron_polaron_binding_meV": 112, "electron_polaron_mass_m_e": 1.1, "hole_frohlich_coupling": 3.25, "hole_polaron_binding_meV": 147, "hole_polaron_mass_m_e": 2.9, "mean_longitudinal_polar_phonon_meV": 43}, "ground_state": {"method": "r²SCAN", "program": "dft", "energy_above_hull_meV_per_atom": 1, "magnetic_order": "none"}, "notes_on_the_results": {"notes": ["ε∞ is 4.16 and ε₀ is 13.7, and 1/ε∞ − 1/ε₀, as a mean over directions, is 0.169. The longitudinal polar modes that screen most lie between 36 and 48 meV.", "Electrons, at the zone-boundary point k = (0, 0, 1): the conductivity mass is 0.58, and α uses ⟨√m⟩² = 0.67. Summed over the polar modes, α is 2.51, and with a mean phonon of 43 meV the length √(ħ/2mω) is 11.5 Å. The polaron is bound by 112 meV, and its mass is 1.1. With the band's anisotropy, the coupling is taken to add to the polaron's mass as α = 2.85 would in a round band. By direction and band, the masses run from about 0.43 to 2.4 or more, so one mass stands for them only roughly.", "Holes, at Γ: the conductivity mass is 0.84, and α uses ⟨√m⟩² = 1.1, over 2 bands. Summed over the polar modes, α is 3.25, and with a mean phonon of 43 meV the length √(ħ/2mω) is 9.0 Å. The polaron is bound by 147 meV, and its mass is 2.9. With the band's anisotropy, the coupling is taken to add to the polaron's mass as α = 4.74 would in a round band. The bands' mixing, which is left out, would make the polaron heavier. By direction and band, the masses run from about 0.23 to 7.0 or more, so one mass stands for them only roughly. Another valley at a point near k = (0.16, 0, 0), 0.08 eV further from the gap, is left out."]}, "run_times": {"this_property": ["r²SCAN DFPT Γ-point phonons, permittivity and Born charges with their ground state (9 atoms, 100 k-points, further k-points of its own for the field's response): 20 s on 16 vCPUs (AMD EPYC).", "r²SCAN single point with band energies, 5 runs (9 atoms, 64 k-points): from 5 s (bands at 11 k-points) to 10 s (bands at 49 k-points) on 4 vCPUs (AMD EPYC), summing to 35 s.", "Together these used 7.7 vCPU-minutes."]}}